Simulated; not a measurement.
{"formula": "CaNi3(P2O7)2", "space_group": "P2_1/c", "property": "infrared spectrum", "method": {"name": "r²SCAN+U (U = 2.4 eV on Ni), from the harmonic vibrations at Γ and the Born charges, with those charges from Berry phases, and with the electronic permittivity in HSE06", "program": "dft", "known_error": "In our tests of r²SCAN on 200 measured infrared and Raman lines of 41 crystals, half of the frequencies were within 1.6% and nine in ten within 7%, soft ones worst, but no intensity was compared with a measurement; none of those tests was on a magnet."}, "notes": ["In our tests HSE06's electronic permittivity was 5% below the measured one in MnO, and 7 to 25% below PBEsol+U's in four oxides.", "By symmetry, the optical modes are 30Ag + 30Bg, seen in Raman spectra alone; and 35Au + 34Bu, seen in infrared spectra alone.", "Only a few kinds of bond are examined in naming a mode's motion, so it may also stretch others.", "The lines are at their harmonic, transverse frequencies. Stability away from Γ wasn't calculated. Intensities are areas, averaged over directions and for a mole of the formula as it's written. A relative one has the largest as 100, and is null where symmetry forbids the line. Brackets give the direction of the field that is absorbed. Only the main shares of the kinetic energy are given.", "The remaining notes are on the crystal's structure and ground state.", "In our tests on oxides of divalent Mn or Ni, the gap in r²SCAN with a U was mostly too narrow, by up to 1.8 eV.", "r²SCAN+U can choose the wrong magnetic order, or give one to a crystal that really has none."], "values": {"infrared_active_lines": 69, "strongest_line_cm-1": 999, "its_intensity_km_per_mol": 1950, "total_intensity_km_per_mol": 14800, "highest_polar_longitudinal_frequency_cm-1": 1240, "lines": [{"frequency_cm-1": 105, "symmetry": "Au (∥ b)", "relative_intensity": 0, "raman_active": false, "kinetic_energy": "Ca 43%, O 23%, Ni 18%"}, {"frequency_cm-1": 108, "symmetry": "Ag", "relative_intensity": null, "raman_active": true, "kinetic_energy": "O 75%, P 15%"}, {"frequency_cm-1": 110, "symmetry": "Bu (⊥ b)", "relative_intensity": 4, "raman_active": false, "kinetic_energy": "Ca 63%, O 24%"}, {"frequency_cm-1": 126, "symmetry": "Bu (⊥ b)", "relative_intensity": 0, "raman_active": false, "kinetic_energy": "Ca 39%, Ni 38%, O 18%"}, {"frequency_cm-1": 131, "symmetry": "Au (∥ b)", "relative_intensity": 0, "raman_active": false, "kinetic_energy": "O 42%, Ni 38%"}, {"frequency_cm-1": 140, "symmetry": "Au (∥ b)", "relative_intensity": 0, "raman_active": false, "kinetic_energy": "Ni 48%, O 29%"}, {"frequency_cm-1": 143, "symmetry": "Bu (⊥ b)", "relative_intensity": 0, "raman_active": false, "kinetic_energy": "O 40%, Ni 32%, Ca 21%"}, {"frequency_cm-1": 144, "symmetry": "Bg", "relative_intensity": null, "raman_active": true, "kinetic_energy": "O 50%, Ni 29%, P 22%"}, {"frequency_cm-1": 145, "symmetry": "Au (∥ b)", "relative_intensity": 5, "raman_active": false, "kinetic_energy": "Ca 78%"}, {"frequency_cm-1": 146, "symmetry": "Bg", "relative_intensity": null, "raman_active": true, "kinetic_energy": "O 57%, Ni 22%, P 21%"}, {"frequency_cm-1": 147, "symmetry": "Ag", "relative_intensity": null, "raman_active": true, "kinetic_energy": "O 50%, Ni 35%"}, {"frequency_cm-1": 153, "symmetry": "Au (∥ b)", "relative_intensity": 0, "raman_active": false, "kinetic_energy": "Ca 43%, Ni 36%, O 17%"}, {"frequency_cm-1": 154, "symmetry": "Bu (⊥ b)", "relative_intensity": 0, "raman_active": false, "kinetic_energy": "Ni 39%, O 29%, Ca 22%"}, {"frequency_cm-1": 161, "symmetry": "Ag", "relative_intensity": null, "raman_active": true, "kinetic_energy": "O 63%, P 21%, Ni 17%"}, {"frequency_cm-1": 161, "symmetry": "Bu (⊥ b)", "relative_intensity": 2, "raman_active": false, "kinetic_energy": "O 61%, Ca 18%, Ni 18%"}, {"frequency_cm-1": 165, "symmetry": "Bg", "relative_intensity": null, "raman_active": true, "kinetic_energy": "O 59%, P 21%, Ni 20%"}, {"frequency_cm-1": 169, "symmetry": "Au (∥ b)", "relative_intensity": 0, "raman_active": false, "kinetic_energy": "O 56%, Ni 25%"}, {"frequency_cm-1": 170, "symmetry": "Bu (⊥ b)", "relative_intensity": 2, "raman_active": false, "kinetic_energy": "Ni 42%, Ca 26%, O 23%"}, {"frequency_cm-1": 177, "symmetry": "Ag", "relative_intensity": null, "raman_active": true, "kinetic_energy": "Ni 46%, O 35%, P 19%"}, {"frequency_cm-1": 178, "symmetry": "Bu (⊥ b)", "relative_intensity": 3, "raman_active": false, "kinetic_energy": "O 56%, Ni 22%"}, {"frequency_cm-1": 182, "symmetry": "Bg", "relative_intensity": null, "raman_active": true, "kinetic_energy": "O 60%, Ni 24%, P 16%"}, {"frequency_cm-1": 186, "symmetry": "Au (∥ b)", "relative_intensity": 3, "raman_active": false, "kinetic_energy": "O 45%, Ni 22%, Ca 18%"}, {"frequency_cm-1": 191, "symmetry": "Ag", "relative_intensity": null, "raman_active": true, "kinetic_energy": "O 42%, Ni 33%, P 25%"}, {"frequency_cm-1": 193, "symmetry": "Bg", "relative_intensity": null, "raman_active": true, "kinetic_energy": "O 65%, Ni 24%"}, {"frequency_cm-1": 196, "symmetry": "Bu (⊥ b)", "relative_intensity": 4, "raman_active": false, "kinetic_energy": "Ca 33%, O 29%, Ni 29%"}, {"frequency_cm-1": 197, "symmetry": "Au (∥ b)", "relative_intensity": 0, "raman_active": false, "kinetic_energy": "Ni 43%, O 37%"}, {"frequency_cm-1": 201, "symmetry": "Ag", "relative_intensity": null, "raman_active": true, "kinetic_energy": "O 62%, Ni 20%, P 18%", "motion": "turns P₂O₇ groups"}, {"frequency_cm-1": 209, "symmetry": "Au (∥ b)", "relative_intensity": 1, "raman_active": false, "kinetic_energy": "Ni 42%, O 29%, Ca 17%"}, {"frequency_cm-1": 210, "symmetry": "Bg", "relative_intensity": null, "raman_active": true, "kinetic_energy": "Ni 52%, O 41%"}, {"frequency_cm-1": 213, "symmetry": "Bu (⊥ b)", "relative_intensity": 6, "raman_active": false, "kinetic_energy": "Ni 38%, O 30%, Ca 24%"}, {"frequency_cm-1": 220, "symmetry": "Au (∥ b)", "relative_intensity": 1, "raman_active": false, "kinetic_energy": "O 54%, Ca 25%"}, {"frequency_cm-1": 225, "symmetry": "Au (∥ b)", "relative_intensity": 0, "raman_active": false, "kinetic_energy": "Ni 59%, O 30%"}, {"frequency_cm-1": 226, "symmetry": "Ag", "relative_intensity": null, "raman_active": true, "kinetic_energy": "O 58%, Ni 38%"}, {"frequency_cm-1": 228, "symmetry": "Bu (⊥ b)", "relative_intensity": 2, "raman_active": false, "kinetic_energy": "O 42%, Ni 32%, P 17%"}, {"frequency_cm-1": 231, "symmetry": "Bg", "relative_intensity": null, "raman_active": true, "kinetic_energy": "O 48%, Ni 46%"}, {"frequency_cm-1": 233, "symmetry": "Au (∥ b)", "relative_intensity": 6, "raman_active": false, "kinetic_energy": "O 39%, Ni 36%"}, {"frequency_cm-1": 233, "symmetry": "Ag", "relative_intensity": null, "raman_active": true, "kinetic_energy": "O 79%, P 18%"}, {"frequency_cm-1": 249, "symmetry": "Bg", "relative_intensity": null, "raman_active": true, "kinetic_energy": "O 77%, Ni 16%", "motion": "bends P₂O₇ groups"}, {"frequency_cm-1": 250, "symmetry": "Bu (⊥ b)", "relative_intensity": 7, "raman_active": false, "kinetic_energy": "Ni 50%, O 39%"}, {"frequency_cm-1": 251, "symmetry": "Ag", "relative_intensity": null, "raman_active": true, "kinetic_energy": "O 67%, Ni 24%"}, {"frequency_cm-1": 254, "symmetry": "Bg", "relative_intensity": null, "raman_active": true, "kinetic_energy": "O 69%, P 19%"}, {"frequency_cm-1": 255, "symmetry": "Au (∥ b)", "relative_intensity": 2, "raman_active": false, "kinetic_energy": "O 83%", "motion": "bends P₂O₇ groups"}, {"frequency_cm-1": 258, "symmetry": "Bg", "relative_intensity": null, "raman_active": true, "kinetic_energy": "O 58%, Ni 29%"}, {"frequency_cm-1": 260, "symmetry": "Bu (⊥ b)", "relative_intensity": 12, "raman_active": false, "kinetic_energy": "O 61%, Ni 34%"}, {"frequency_cm-1": 260, "symmetry": "Au (∥ b)", "relative_intensity": 5, "raman_active": false, "kinetic_energy": "O 62%, Ni 29%"}, {"frequency_cm-1": 264, "symmetry": "Ag", "relative_intensity": null, "raman_active": true, "kinetic_energy": "O 73%, P 18%"}, {"frequency_cm-1": 270, "symmetry": "Bu (⊥ b)", "relative_intensity": 16, "raman_active": false, "kinetic_energy": "Ni 57%, O 32%", "motion": "stretches Ni–O"}, {"frequency_cm-1": 271, "symmetry": "Au (∥ b)", "relative_intensity": 0, "raman_active": false, "kinetic_energy": "Ni 52%, O 40%"}, {"frequency_cm-1": 273, "symmetry": "Bg", "relative_intensity": null, "raman_active": true, "kinetic_energy": "O 72%, P 22%", "motion": "shifts P₂O₇ groups"}, {"frequency_cm-1": 274, "symmetry": "Ag", "relative_intensity": null, "raman_active": true, "kinetic_energy": "O 47%, Ni 45%", "motion": "stretches Ni–O"}, {"frequency_cm-1": 281, "symmetry": "Bu (⊥ b)", "relative_intensity": 20, "raman_active": false, "kinetic_energy": "O 62%, Ni 32%"}, {"frequency_cm-1": 294, "symmetry": "Bg", "relative_intensity": null, "raman_active": true, "kinetic_energy": "O 80%", "motion": "bends P₂O₇ groups"}, {"frequency_cm-1": 295, "symmetry": "Au (∥ b)", "relative_intensity": 0, "raman_active": false, "kinetic_energy": "O 49%, Ni 40%", "motion": "stretches Ni–O"}, {"frequency_cm-1": 295, "symmetry": "Bu (⊥ b)", "relative_intensity": 0, "raman_active": false, "kinetic_energy": "O 67%, Ni 21%"}, {"frequency_cm-1": 307, "symmetry": "Ag", "relative_intensity": null, "raman_active": true, "kinetic_energy": "O 78%", "motion": "bends P₂O₇ groups"}, {"frequency_cm-1": 311, "symmetry": "Bu (⊥ b)", "relative_intensity": 5, "raman_active": false, "kinetic_energy": "O 68%, Ni 18%", "motion": "stretches Ni–O"}, {"frequency_cm-1": 316, "symmetry": "Au (∥ b)", "relative_intensity": 6, "raman_active": false, "kinetic_energy": "O 73%", "motion": "bends P₂O₇ groups"}, {"frequency_cm-1": 372, "symmetry": "Au (∥ b)", "relative_intensity": 0, "raman_active": false, "kinetic_energy": "O 87%", "motion": "bends P₂O₇ groups"}, {"frequency_cm-1": 378, "symmetry": "Ag", "relative_intensity": null, "raman_active": true, "kinetic_energy": "O 94%", "motion": "bends P₂O₇ groups"}, {"frequency_cm-1": 381, "symmetry": "Ag", "relative_intensity": null, "raman_active": true, "kinetic_energy": "O 90%", "motion": "bends P₂O₇ groups"}, {"frequency_cm-1": 384, "symmetry": "Bg", "relative_intensity": null, "raman_active": true, "kinetic_energy": "O 87%", "motion": "bends P₂O₇ groups"}, {"frequency_cm-1": 390, "symmetry": "Bu (⊥ b)", "relative_intensity": 0, "raman_active": false, "kinetic_energy": "O 87%", "motion": "bends P₂O₇ groups"}, {"frequency_cm-1": 391, "symmetry": "Ag", "relative_intensity": null, "raman_active": true, "kinetic_energy": "O 96%", "motion": "bends P₂O₇ groups"}, {"frequency_cm-1": 392, "symmetry": "Au (∥ b)", "relative_intensity": 0, "raman_active": false, "kinetic_energy": "O 85%", "motion": "bends P₂O₇ groups"}, {"frequency_cm-1": 396, "symmetry": "Bg", "relative_intensity": null, "raman_active": true, "kinetic_energy": "O 88%", "motion": "bends P₂O₇ groups"}, {"frequency_cm-1": 405, "symmetry": "Bu (⊥ b)", "relative_intensity": 0, "raman_active": false, "kinetic_energy": "O 82%", "motion": "bends P₂O₇ groups"}, {"frequency_cm-1": 410, "symmetry": "Au (∥ b)", "relative_intensity": 0, "raman_active": false, "kinetic_energy": "O 90%", "motion": "bends P₂O₇ groups"}, {"frequency_cm-1": 418, "symmetry": "Bg", "relative_intensity": null, "raman_active": true, "kinetic_energy": "O 91%", "motion": "bends P₂O₇ groups"}, {"frequency_cm-1": 422, "symmetry": "Bu (⊥ b)", "relative_intensity": 1, "raman_active": false, "kinetic_energy": "O 83%", "motion": "bends P₂O₇ groups"}, {"frequency_cm-1": 457, "symmetry": "Bu (⊥ b)", "relative_intensity": 6, "raman_active": false, "kinetic_energy": "O 88%", "motion": "bends P₂O₇ groups"}, {"frequency_cm-1": 459, "symmetry": "Bg", "relative_intensity": null, "raman_active": true, "kinetic_energy": "O 84%, P 16%", "motion": "bends P₂O₇ groups"}, {"frequency_cm-1": 470, "symmetry": "Ag", "relative_intensity": null, "raman_active": true, "kinetic_energy": "O 90%", "motion": "bends P₂O₇ groups"}, {"frequency_cm-1": 472, "symmetry": "Au (∥ b)", "relative_intensity": 0, "raman_active": false, "kinetic_energy": "O 84%", "motion": "bends P₂O₇ groups"}, {"frequency_cm-1": 477, "symmetry": "Bg", "relative_intensity": null, "raman_active": true, "kinetic_energy": "O 94%", "motion": "bends P₂O₇ groups"}, {"frequency_cm-1": 483, "symmetry": "Bu (⊥ b)", "relative_intensity": 3, "raman_active": false, "kinetic_energy": "O 90%", "motion": "bends P₂O₇ groups"}, {"frequency_cm-1": 492, "symmetry": "Ag", "relative_intensity": null, "raman_active": true, "kinetic_energy": "O 87%", "motion": "bends P₂O₇ groups"}, {"frequency_cm-1": 499, "symmetry": "Au (∥ b)", "relative_intensity": 3, "raman_active": false, "kinetic_energy": "O 81%, P 18%", "motion": "bends P₂O₇ groups"}, {"frequency_cm-1": 516, "symmetry": "Bg", "relative_intensity": null, "raman_active": true, "kinetic_energy": "O 73%, P 25%", "motion": "bends P₂O₇ groups"}, {"frequency_cm-1": 517, "symmetry": "Ag", "relative_intensity": null, "raman_active": true, "kinetic_energy": "O 72%, P 26%", "motion": "bends P₂O₇ groups"}, {"frequency_cm-1": 521, "symmetry": "Bu (⊥ b)", "relative_intensity": 4, "raman_active": false, "kinetic_energy": "O 78%, P 20%", "motion": "bends P₂O₇ groups"}, {"frequency_cm-1": 531, "symmetry": "Au (∥ b)", "relative_intensity": 2, "raman_active": false, "kinetic_energy": "O 77%, P 22%", "motion": "bends P₂O₇ groups"}, {"frequency_cm-1": 533, "symmetry": "Ag", "relative_intensity": null, "raman_active": true, "kinetic_energy": "O 76%, P 24%", "motion": "bends P₂O₇ groups"}, {"frequency_cm-1": 537, "symmetry": "Au (∥ b)", "relative_intensity": 0, "raman_active": false, "kinetic_energy": "O 80%, P 16%", "motion": "bends P₂O₇ groups"}, {"frequency_cm-1": 538, "symmetry": "Bg", "relative_intensity": null, "raman_active": true, "kinetic_energy": "O 78%, P 21%", "motion": "bends P₂O₇ groups"}, {"frequency_cm-1": 538, "symmetry": "Bu (⊥ b)", "relative_intensity": 0, "raman_active": false, "kinetic_energy": "O 73%, P 25%", "motion": "bends P₂O₇ groups"}, {"frequency_cm-1": 556, "symmetry": "Au (∥ b)", "relative_intensity": 30, "raman_active": false, "kinetic_energy": "O 68%, P 30%", "motion": "bends P₂O₇ groups"}, {"frequency_cm-1": 557, "symmetry": "Ag", "relative_intensity": null, "raman_active": true, "kinetic_energy": "O 73%, P 27%", "motion": "bends P₂O₇ groups"}, {"frequency_cm-1": 564, "symmetry": "Bg", "relative_intensity": null, "raman_active": true, "kinetic_energy": "O 65%, P 34%", "motion": "bends P₂O₇ groups"}, {"frequency_cm-1": 564, "symmetry": "Bu (⊥ b)", "relative_intensity": 23, "raman_active": false, "kinetic_energy": "O 72%, P 26%", "motion": "bends P₂O₇ groups"}, {"frequency_cm-1": 573, "symmetry": "Bu (⊥ b)", "relative_intensity": 31, "raman_active": false, "kinetic_energy": "O 71%, P 27%", "motion": "bends P₂O₇ groups"}, {"frequency_cm-1": 583, "symmetry": "Au (∥ b)", "relative_intensity": 9, "raman_active": false, "kinetic_energy": "O 74%, P 23%", "motion": "bends P₂O₇ groups"}, {"frequency_cm-1": 585, "symmetry": "Ag", "relative_intensity": null, "raman_active": true, "kinetic_energy": "O 74%, P 25%", "motion": "bends P₂O₇ groups"}, {"frequency_cm-1": 587, "symmetry": "Bg", "relative_intensity": null, "raman_active": true, "kinetic_energy": "O 79%, P 20%", "motion": "bends P₂O₇ groups"}, {"frequency_cm-1": 608, "symmetry": "Au (∥ b)", "relative_intensity": 6, "raman_active": false, "kinetic_energy": "O 81%, P 18%", "motion": "bends P₂O₇ groups"}, {"frequency_cm-1": 615, "symmetry": "Ag", "relative_intensity": null, "raman_active": true, "kinetic_energy": "O 79%, P 20%", "motion": "bends P₂O₇ groups"}, {"frequency_cm-1": 630, "symmetry": "Bg", "relative_intensity": null, "raman_active": true, "kinetic_energy": "O 87%", "motion": "bends P₂O₇ groups"}, {"frequency_cm-1": 632, "symmetry": "Bu (⊥ b)", "relative_intensity": 4, "raman_active": false, "kinetic_energy": "O 83%", "motion": "bends P₂O₇ groups"}, {"frequency_cm-1": 740, "symmetry": "Au (∥ b)", "relative_intensity": 4, "raman_active": false, "kinetic_energy": "P 52%, O 47%", "motion": "stretches P–O symmetrically"}, {"frequency_cm-1": 740, "symmetry": "Ag", "relative_intensity": null, "raman_active": true, "kinetic_energy": "P 52%, O 48%", "motion": "stretches P–O symmetrically"}, {"frequency_cm-1": 752, "symmetry": "Bg", "relative_intensity": null, "raman_active": true, "kinetic_energy": "O 50%, P 50%", "motion": "stretches P–O symmetrically"}, {"frequency_cm-1": 753, "symmetry": "Bu (⊥ b)", "relative_intensity": 5, "raman_active": false, "kinetic_energy": "O 50%, P 49%", "motion": "stretches P–O symmetrically"}, {"frequency_cm-1": 932, "symmetry": "Ag", "relative_intensity": null, "raman_active": true, "kinetic_energy": "O 82%, P 18%", "motion": "stretches P–O"}, {"frequency_cm-1": 933, "symmetry": "Bg", "relative_intensity": null, "raman_active": true, "kinetic_energy": "O 83%, P 17%", "motion": "stretches P–O"}, {"frequency_cm-1": 942, "symmetry": "Au (∥ b)", "relative_intensity": 38, "raman_active": false, "kinetic_energy": "O 84%, P 16%", "motion": "stretches P–O"}, {"frequency_cm-1": 944, "symmetry": "Bu (⊥ b)", "relative_intensity": 44, "raman_active": false, "kinetic_energy": "O 83%, P 17%", "motion": "stretches P–O"}, {"frequency_cm-1": 999, "symmetry": "Bu (⊥ b)", "relative_intensity": 100, "raman_active": false, "kinetic_energy": "O 71%, P 29%", "motion": "stretches P–O"}, {"frequency_cm-1": 1002, "symmetry": "Au (∥ b)", "relative_intensity": 3, "raman_active": false, "kinetic_energy": "O 72%, P 28%", "motion": "stretches P–O"}, {"frequency_cm-1": 1029, "symmetry": "Bg", "relative_intensity": null, "raman_active": true, "kinetic_energy": "O 78%, P 22%", "motion": "stretches P–O"}, {"frequency_cm-1": 1042, "symmetry": "Ag", "relative_intensity": null, "raman_active": true, "kinetic_energy": "O 79%, P 20%", "motion": "stretches P–O antisymmetrically"}, {"frequency_cm-1": 1047, "symmetry": "Au (∥ b)", "relative_intensity": 19, "raman_active": false, "kinetic_energy": "O 94%", "motion": "stretches P–O"}, {"frequency_cm-1": 1049, "symmetry": "Bg", "relative_intensity": null, "raman_active": true, "kinetic_energy": "O 92%", "motion": "stretches P–O"}, {"frequency_cm-1": 1051, "symmetry": "Ag", "relative_intensity": null, "raman_active": true, "kinetic_energy": "O 86%", "motion": "stretches P–O"}, {"frequency_cm-1": 1052, "symmetry": "Bu (⊥ b)", "relative_intensity": 20, "raman_active": false, "kinetic_energy": "O 92%", "motion": "stretches P–O antisymmetrically"}, {"frequency_cm-1": 1054, "symmetry": "Ag", "relative_intensity": null, "raman_active": true, "kinetic_energy": "O 69%, P 31%", "motion": "stretches P–O"}, {"frequency_cm-1": 1067, "symmetry": "Bg", "relative_intensity": null, "raman_active": true, "kinetic_energy": "O 64%, P 36%", "motion": "stretches P–O antisymmetrically"}, {"frequency_cm-1": 1068, "symmetry": "Au (∥ b)", "relative_intensity": 4, "raman_active": false, "kinetic_energy": "O 68%, P 31%", "motion": "stretches P–O"}, {"frequency_cm-1": 1068, "symmetry": "Bu (⊥ b)", "relative_intensity": 30, "raman_active": false, "kinetic_energy": "O 68%, P 31%", "motion": "stretches P–O"}, {"frequency_cm-1": 1092, "symmetry": "Au (∥ b)", "relative_intensity": 49, "raman_active": false, "kinetic_energy": "O 60%, P 40%", "motion": "stretches P–O antisymmetrically"}, {"frequency_cm-1": 1093, "symmetry": "Bu (⊥ b)", "relative_intensity": 62, "raman_active": false, "kinetic_energy": "O 58%, P 42%", "motion": "stretches P–O antisymmetrically"}, {"frequency_cm-1": 1101, "symmetry": "Ag", "relative_intensity": null, "raman_active": true, "kinetic_energy": "O 59%, P 41%", "motion": "stretches P–O antisymmetrically"}, {"frequency_cm-1": 1122, "symmetry": "Au (∥ b)", "relative_intensity": 15, "raman_active": false, "kinetic_energy": "O 57%, P 43%", "motion": "stretches P–O antisymmetrically"}, {"frequency_cm-1": 1128, "symmetry": "Bu (⊥ b)", "relative_intensity": 39, "raman_active": false, "kinetic_energy": "O 56%, P 44%", "motion": "stretches P–O antisymmetrically"}, {"frequency_cm-1": 1131, "symmetry": "Ag", "relative_intensity": null, "raman_active": true, "kinetic_energy": "O 60%, P 40%", "motion": "stretches P–O antisymmetrically"}, {"frequency_cm-1": 1141, "symmetry": "Bg", "relative_intensity": null, "raman_active": true, "kinetic_energy": "O 57%, P 43%", "motion": "stretches P–O antisymmetrically"}, {"frequency_cm-1": 1145, "symmetry": "Ag", "relative_intensity": null, "raman_active": true, "kinetic_energy": "O 56%, P 44%", "motion": "stretches P–O antisymmetrically"}, {"frequency_cm-1": 1169, "symmetry": "Au (∥ b)", "relative_intensity": 25, "raman_active": false, "kinetic_energy": "O 55%, P 44%", "motion": "stretches P–O antisymmetrically"}, {"frequency_cm-1": 1170, "symmetry": "Bg", "relative_intensity": null, "raman_active": true, "kinetic_energy": "O 57%, P 43%", "motion": "stretches P–O antisymmetrically"}, {"frequency_cm-1": 1178, "symmetry": "Bu (⊥ b)", "relative_intensity": 61, "raman_active": false, "kinetic_energy": "O 55%, P 45%", "motion": "stretches P–O antisymmetrically"}, {"frequency_cm-1": 1219, "symmetry": "Bg", "relative_intensity": null, "raman_active": true, "kinetic_energy": "O 57%, P 43%", "motion": "stretches P–O antisymmetrically"}]}, "structure": {"cell": {"a": 7.323, "b": 7.58, "c": 9.396, "beta": 111.93}, "sites": [["Ca", "2a", 0, 0, 0], ["Ni", "2b", 0.5, 0, 0], ["Ni", "4e", 0.3154, 0.1272, 0.4751], ["P", "4e", 0.0968, 0.0663, 0.7029], ["P", "4e", 0.3802, 0.7049, 0.1915], ["O", "4e", 0.1093, 0.5262, 0.8054], ["O", "4e", 0.1212, 0.1934, 0.5873], ["O", "4e", 0.173, 0.623, 0.1749], ["O", "4e", 0.2269, 0.1196, 0.8693], ["O", "4e", 0.3307, 0.6212, 0.6065], ["O", "4e", 0.4713, 0.5765, 0.1125], ["O", "4e", 0.4903, 0.7133, 0.3643]], "relaxed_in": "r²SCAN+U (U = 2.4 eV on Ni)", "starting_structure": "a calculated one from the Materials Project"}, "ground_state": {"method": "r²SCAN+U", "program": "dft", "energy_above_hull_meV_per_atom": 0, "magnetic_order": "antiferromagnetic"}, "notes_on_the_results": {"notes": ["The Born charges, as means over directions and each element's atoms, are 2.59 for Ca, 2.23 for Ni, 3.63 for P and −1.70 for O. A line's dipole needn't follow from the mean Born charges, since their principal values run from −3.21 to −0.94 for O."]}, "run_times": {"this_property": ["r²SCAN+U finite-difference Γ-point phonons with their ground state (44 atoms, 24 k-points, spin-polarised): 58 min on 16 vCPUs (Intel Xeon).", "r²SCAN+U single point with Berry-phase polarisation, 67 runs (44 atoms, 36 k-points, spin-polarised): 23 s to 2.6 min each on 16 vCPUs, summing to 57 min.", "HSE06 single point (44 atoms, 6 k-points, spin-polarised): 41 s on 16 vCPUs (AMD EPYC).", "HSE06 DFPT permittivity and Born charges with their ground state (44 atoms, 6 k-points, further k-points of its own for the field's response, spin-polarised): 9.2 min on 32 vCPUs (AMD EPYC).", "Together these used 36 vCPU-hours."]}}